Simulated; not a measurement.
{"material": "W(110) on MgAl₂O₄(001) (spinel structure)", "family": "metal films on oxides and halides", "design": {"metal": "W(110)", "substrate": "MgAl2O4(001)"}, "interface": "W(110) on MgAl₂O₄(001) (spinel structure)", "metal_structure": "bcc", "model": "A clean film on a clean face, at 0 K. It is strained to a common cell with at least six of its atoms to a layer, and never to a smaller one or a multiple of that, even where the two lattices match, so it usually meets the face at many different sites. The work of adhesion is the work to part them, or twice the metal's surface energy if that is less. The contact angle follows from it by the Young–Dupré equation.", "method": "r²SCAN+rVV10 with PAW at 450 eV, in the DFT code. The learned potential PET-MAD searched for the face's reconstruction and the film's placing, and DFT relaxed the lowest that it found, with the ceramic's lower half held and the film's outer layers rigid. There is no dipole correction. Each material's crystal and surface energy, and an insulator's band edges, were calculated once beforehand, and aren't among this design's timed runs.", "check_against_measurements": {"summary": "The work of adhesion was compared with published wetting, mostly read at second hand (Harding 1970, Ogino 1973, Li 1992, Gladkikh 2015, and others). Nearly all is of liquid drops, whose works were divided by 0.78, the median ratio of the liquids' measured tensions to the calculated surface energies. On 46 pairs, changes were 0.73 J/m² off, against 0.84 for predicting none, but changes of substrate alone were no better than predicting none, and Fe, Co and Ni on silica came out about 1 J/m² too low. So the least change is supported only for a change of metal. A single contact angle, fitted to all pairs, does better, at 0.60. Pairs that reacted in the laboratory were left out, though some are allowed here, such as Ti on MgO. The angle was not scored, and the height and the barrier are unchecked. Three pairs that were found later, on Y₂O₃ and BaTiO₃, were missed by 0.4 to 0.6 J/m², and leave those figures nearly as they are. Only 16 of the listed crystals were compared, so the rest are unchecked, as are films of Sb, Bi and compounds.", "properties": {"work of adhesion": {"bar": "missed, with an error in a change of 0.73 J/m² where at most 0.45 was allowed, and 73% of signs right where 80% were needed", "least_change_taken_as_resolved": "0.8 J/m²"}}, "failed": {"a work of adhesion's change between two substrates": "an error in a change of 0.68 J/m², against a bar of 0.45 and 0.60 for predicting no change"}}, "warnings": ["This face is polar, so half of its outermost plane was moved to the slab's other side. A real one may be compensated otherwise."], "work_of_adhesion_J_per_m2": 1.02, "work_to_part_J_per_m2": 1.02, "work_to_part_before_sides_relax_J_per_m2": 1.38, "work_to_part_by_PET_MAD_J_per_m2": 0.59, "given_back_as_sides_relax_J_per_m2": {"film": 0.11, "ceramic": 0.24}, "contact_angle_degrees": 138, "metal_surface_energy_J_per_m2": 3.91, "ceramic_surface_energy_mean_of_both_faces_J_per_m2": 1.57, "first_layer_above_highest_ceramic_atom_angstrom": 2.37, "first_layer_to_nearest_ceramic_atom": {"W–Mg": {"least_angstrom": 2.93, "mean_angstrom": 3.51, "film_atoms": 9, "film_atoms_near_the_least": 3, "near_means_within_angstrom": 0.35}, "W–O": {"least_angstrom": 2.3, "mean_angstrom": 2.79, "film_atoms": 9, "film_atoms_near_the_least": 4, "near_means_within_angstrom": 0.35}, "W–Al": {"least_angstrom": 2.85, "mean_angstrom": 3.19, "film_atoms": 9, "film_atoms_near_the_least": 5, "near_means_within_angstrom": 0.35}}, "in_the_top_angstrom_of_a_cell_of_the_bare_face": "8 O, 3 Mg and 4 Al", "area_angstrom2": 65.1, "film_principal_strains": [0.0421, -0.0175], "angle_as_laid_between_film_shortest_in_plane_bond_and_face_shortest_repeat_degrees": 0.0, "k_mesh": [3, 3, 1], "electron_barrier_with_HSE06_edges_eV": 3.09, "ceramic_HSE06_gap_on_its_mesh_eV": 7.25, "barrier_range_over_the_middle_atoms_eV": 0.53, "barrier_definition": "The bulk's HSE06 conduction edge, lined up on the electrostatic potential at the slab's middle atoms, less the slab's r²SCAN+rVV10 Fermi level. The range is the span of those atoms' line-ups. That span is between single sites of a thin, relaxed slab, and isn't the mean's error. In 173 test designs the innermost atoms alone moved the mean by at most about 0.25 eV.", "bulk_HSE06_and_r2SCAN_edges_seconds_on_16_CPUs": 7, "structure_relaxed_by_PET_MAD": {"cell_angstrom": [[5.706, 5.706, 0.0], [-5.706, 5.706, 0.0], [0.0, 0.0, 26.479]], "elements": ["Mg", "O", "O", "O", "O", "Al", "Al", "Al", "Al", "O", "O", "O", "O", "Mg", "Mg", "O", "O", "O", "O", "Al", "Al", "Al", "Al", "O", "O", "O", "O", "Mg", "Mg", "O", "O", "O", "O", "Al", "Al", "Al", "Al", "O", "O", "O", "O", "Mg", "Mg", "O", "O", "O", "O", "Al", "Al", "Al", "Al", "O", "O", "O", "O", "Mg", "W", "W", "W", "W", "W", "W", "W", "W", "W", "W", "W", "W", "W", "W", "W", "W", "W", "W", "W", "W", "W", "W", "W", "W", "W", "W", "W", "W", "W", "W", "W", "W", "W", "W", "W", "W"], "positions_angstrom": [[-1.418, 1.421, 5.718], [-0.004, 11.315, 5.502], [0.004, 5.427, 5.536], [-0.007, 8.838, 5.535], [0.0, 2.95, 5.5], [-1.391, 9.968, 5.802], [-1.378, 4.291, 5.783], [1.39, 4.299, 5.802], [1.378, 9.973, 5.784], [2.936, 5.534, 5.738], [-2.94, 5.535, 5.719], [2.767, 3.025, 5.738], [-2.769, 3.024, 5.719], [-0.001, 7.133, 6.464], [1.419, 1.432, 5.716], [1.6, 4.295, 7.634], [-4.114, 4.265, 7.608], [4.105, 4.264, 7.634], [-1.593, 4.294, 7.608], [-2.83, 8.56, 7.757], [2.826, 8.565, 7.715], [-2.826, 5.7, 7.714], [2.828, 5.705, 7.757], [-1.541, 7.128, 7.762], [4.064, 7.136, 7.731], [-4.065, 7.128, 7.731], [1.539, 7.137, 7.762], [-0.0, 9.986, 8.686], [-0.0, 4.28, 8.686], [-2.858, 8.35, 9.651], [2.853, 8.451, 9.586], [-2.854, 5.821, 9.614], [2.852, 5.908, 9.623], [-4.288, 7.115, 9.604], [1.41, 7.155, 9.649], [-1.415, 7.108, 9.665], [-1.419, 1.443, 9.602], [-0.008, 2.704, 9.797], [0.007, 8.415, 9.804], [-0.044, 5.836, 9.83], [0.057, 0.148, 9.796], [2.894, 5.753, 11.656], [-2.855, 4.263, 10.839], [-1.288, 7.22, 11.609], [-1.3, 1.368, 11.505], [1.264, 1.504, 11.623], [1.296, 7.085, 11.531], [0.004, 5.703, 11.724], [0.082, 11.419, 11.688], [0.037, 8.539, 11.702], [-0.111, 2.808, 11.688], [1.396, 4.359, 11.95], [1.235, 9.934, 11.969], [-1.251, 10.041, 11.957], [-1.204, 4.263, 11.939], [2.799, 2.849, 11.664], [4.377, 9.773, 14.182], [3.056, 7.262, 14.394], [7.382, 10.374, 14.221], [2.442, 11.701, 14.412], [1.231, 9.18, 14.291], [5.642, 12.388, 14.454], [6.209, 7.808, 14.421], [-0.886, 11.007, 14.351], [3.726, 14.216, 14.459], [5.907, 10.087, 16.501], [4.635, 7.565, 16.513], [3.362, 5.029, 16.526], [4.007, 11.969, 16.518], [2.748, 9.464, 16.506], [1.478, 6.928, 16.523], [2.104, 13.921, 16.531], [0.841, 11.341, 16.509], [-0.422, 8.851, 16.545], [4.322, 9.78, 18.744], [3.054, 7.244, 18.744], [7.492, 10.414, 18.744], [2.42, 11.682, 18.744], [1.152, 9.146, 18.744], [5.59, 12.316, 18.744], [6.224, 7.878, 18.744], [-0.75, 11.048, 18.744], [3.688, 14.218, 18.744], [5.907, 10.097, 20.979], [4.639, 7.561, 20.979], [3.371, 5.025, 20.979], [4.005, 11.999, 20.979], [2.737, 9.463, 20.979], [1.469, 6.927, 20.979], [2.103, 13.901, 20.979], [0.835, 11.365, 20.979], [-0.433, 8.829, 20.979]]}, "structure_relaxed_by_DFT": {"cell_angstrom": [[5.706, 5.706, 0.0], [-5.706, 5.706, 0.0], [0.0, 0.0, 26.479]], "elements": ["Mg", "O", "O", "O", "O", "Al", "Al", "Al", "Al", "O", "O", "O", "O", "Mg", "Mg", "O", "O", "O", "O", "Al", "Al", "Al", "Al", "O", "O", "O", "O", "Mg", "Mg", "O", "O", "O", "O", "Al", "Al", "Al", "Al", "O", "O", "O", "O", "Mg", "Mg", "O", "O", "O", "O", "Al", "Al", "Al", "Al", "O", "O", "O", "O", "Mg", "W", "W", "W", "W", "W", "W", "W", "W", "W", "W", "W", "W", "W", "W", "W", "W", "W", "W", "W", "W", "W", "W", "W", "W", "W", "W", "W", "W", "W", "W", "W", "W", "W", "W", "W", "W"], "positions_angstrom": [[-1.418, 1.421, 5.718], [-0.004, 11.315, 5.502], [0.004, 5.427, 5.536], [-0.007, 8.838, 5.535], [0.0, 2.95, 5.5], [-1.391, 9.968, 5.802], [-1.378, 4.291, 5.783], [1.39, 4.299, 5.802], [1.378, 9.973, 5.784], [2.936, 5.534, 5.738], [-2.94, 5.535, 5.719], [2.767, 3.025, 5.738], [-2.769, 3.024, 5.719], [-0.001, 7.133, 6.464], [1.419, 1.432, 5.716], [1.6, 4.295, 7.634], [-4.114, 4.265, 7.608], [4.105, 4.264, 7.634], [-1.593, 4.294, 7.608], [-2.83, 8.56, 7.757], [2.826, 8.565, 7.715], [-2.826, 5.7, 7.714], [2.828, 5.705, 7.757], [-1.541, 7.128, 7.762], [4.064, 7.136, 7.731], [-4.065, 7.128, 7.731], [1.539, 7.137, 7.762], [0.0, 9.986, 8.686], [0.0, 4.28, 8.686], [-2.86, 8.351, 9.634], [2.847, 8.449, 9.584], [-2.859, 5.821, 9.61], [2.85, 5.91, 9.619], [-4.292, 7.115, 9.6], [1.405, 7.154, 9.645], [-1.421, 7.107, 9.661], [-1.421, 1.448, 9.607], [-0.006, 2.701, 9.785], [0.002, 8.415, 9.79], [-0.045, 5.844, 9.814], [0.052, 0.15, 9.786], [2.88, 5.755, 11.636], [-2.863, 4.256, 10.838], [-1.31, 7.231, 11.596], [-1.304, 1.379, 11.508], [1.269, 1.502, 11.622], [1.285, 7.085, 11.53], [-0.004, 5.69, 11.691], [0.071, 11.428, 11.66], [0.024, 8.543, 11.664], [-0.093, 2.841, 11.67], [1.378, 4.341, 11.881], [1.216, 9.927, 11.947], [-1.264, 10.05, 11.928], [-1.21, 4.28, 11.896], [2.798, 2.877, 11.619], [4.377, 9.771, 14.186], [3.052, 7.258, 14.346], [7.418, 10.366, 14.21], [2.449, 11.685, 14.367], [1.215, 9.188, 14.248], [5.667, 12.367, 14.403], [6.2, 7.815, 14.366], [-0.872, 10.989, 14.313], [3.723, 14.2, 14.401], [5.916, 10.086, 16.458], [4.641, 7.55, 16.463], [3.358, 5.008, 16.481], [4.01, 11.979, 16.477], [2.761, 9.47, 16.467], [1.49, 6.936, 16.471], [2.113, 13.899, 16.487], [0.842, 11.338, 16.473], [-0.411, 8.847, 16.493], [4.328, 9.775, 18.695], [3.06, 7.239, 18.695], [7.498, 10.409, 18.695], [2.426, 11.677, 18.695], [1.158, 9.141, 18.695], [5.596, 12.311, 18.695], [6.23, 7.873, 18.695], [-0.744, 11.043, 18.695], [3.694, 14.213, 18.695], [5.913, 10.092, 20.931], [4.645, 7.556, 20.931], [3.377, 5.02, 20.931], [4.011, 11.994, 20.931], [2.743, 9.458, 20.931], [1.475, 6.922, 20.931], [2.109, 13.896, 20.931], [0.841, 11.36, 20.931], [-0.427, 8.824, 20.931]]}, "run_times": ["search of a film's placings with PET-MAD (92 atoms): 50 s on 16 vCPUs (AMD EPYC).", "r²SCAN+rVV10 relaxation of a slab, 5 runs (36 to 92 atoms): 24 to 159 s each on 16 vCPUs (Intel Xeon).", "r²SCAN+rVV10 levels of a slab (92 atoms): 48 s on 16 vCPUs (Intel Xeon)."]}